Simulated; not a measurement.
{"formula": "La8Co2In3", "space_group": "Pmn2_1", "property": "Bader charges", "method": {"name": "r²SCAN, with Bader's analysis of the density", "program": "our DFT code", "known_error": "In our tests on over 100 crystals, our DFT code's and VASP's mean charges of an element differed by 0.01 e in the median, and by about 0.3 e at most, in perchlorates, where our DFT code's match a calculation with all the electrons."}, "notes": ["Sites are numbered by element in the order of the structure's list, and are given only where an element's atoms differ by 0.05 e or more.", "A Bader charge is not an oxidation state: in a salt it's usually smaller, and in an alloy it also counts how the atoms share the space.", "Our own script averages the atoms' charges, and gives any maximum of the density on a bond between two like atoms of a non-metal or metalloid to those atoms.", "Electrons between the atoms, as in an electride, count as an atom's unless the density has a maximum there.", "The remaining notes are on the crystal's structure and ground state.", "r²SCAN puts the magnetic metals Cr, Fe and Co too low in energy beside many of their compounds, so one that has been made can seem unstable, most of all where that element is among its competing phases.", "r²SCAN can give a metal moments that are too large, or that the real one lacks, and can choose the wrong order."], "structure": {"cell": {"a": 10.493, "b": 10.027, "c": 7.278}, "sites": [["La", "2a", 0, 0.0253, 0], ["La", "2a", 0, 0.0331, 0.4548], ["La", "2a", 0, 0.3485, 0.725], ["La", "2a", 0, 0.6584, 0.0714], ["La", "4b", 0.1977, 0.5435, 0.4461], ["La", "4b", 0.2155, 0.8151, 0.7062], ["Co", "2a", 0, 0.6499, 0.6463], ["Co", "2a", 0, 0.7838, 0.3697], ["In", "2a", 0, 0.3342, 0.2003], ["In", "4b", 0.239, 0.8456, 0.2211]], "relaxed_in": "r²SCAN", "starting_structure": "a calculated one from the Open Quantum Materials Database"}, "values": {"mean_charges_e": {"La": 0.89, "Co": -1.2, "In": -1.58}, "charges_of_unlike_sites_e": {"La1": 0.82, "La2": 0.86, "La3": 0.97, "La4": 0.88, "La5": 0.84, "La6": 0.96, "Co1": -1.49, "Co2": -0.91, "In1": -1.78, "In2": -1.48}, "mean_basin_volumes_Å3": {"La": 27.9, "Co": 21.2, "In": 39.0}}, "ground_state": {"method": "r²SCAN", "program": "our DFT code", "energy_above_hull_meV_per_atom": 22, "magnetic_order": "antiferromagnetic"}, "run_times": {"this_property": ["Our DFT code, r²SCAN single point with Bader charges (52 atoms, 60 k-points, spin-polarised): 24 min on 16 vCPUs (Intel Xeon)."]}}